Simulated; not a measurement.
{"formula": "Ti2Pd4In3", "space_group": "C2/m", "property": "magnetic ground state among collinear orders", "method": {"name": "r²SCAN", "program": "dft", "known_error": "On metals with no moment on V to Ni or in an f shell in our tests, it told rightly whether a magnet has a net moment or is an antiferromagnet in 4 of 7, gave moments to 7 of 18 that have no magnetic order, and made weak magnets' moments several times too large. Its competing phases and elements may have used any of our builds. Put on one zero, their energies agreed within 0.13 meV per atom in nine of ten, but about one magnetic run in fifty ended in another state."}, "notes": ["The moments are spins alone, and a site's is that within a sphere whose radius is about 0.4 of its atom's shortest bond.", "A label such as Ti2 counts that element's sites, in the structure's order.", "The polarisation is averaged over about 0.1 eV.", "r²SCAN can give a metal moments that are too large, or that the real one lacks, and can choose the wrong order."], "caution": "Some of these results are doubtful; see the notes after them.", "values": {"magnetic_order": "ferromagnetic", "kind_of_order_is_decided_in_this_method": true, "net_moment_μB_per_formula_unit": 1.02, "magnetisation_T": 0.076, "site_moments_μB": {"Ti2": 0.08, "Ti1": 0.67, "Pd2": 0.04, "Pd1": 0.05}, "spin_polarisation_at_fermi_level_percent": 16, "list_of_orders_from_another_structure_or_filling": [{"order": "parallel spins (0.6 μB on Ti)", "energy_meV_per_magnetic_atom": 0}, {"order": "spins opposed in all of the Ti–Ti pairs at 4.49 Å, none at 5.55 Å and all at 6.41 Å (0.5 μB on Ti)", "energy_meV_per_magnetic_atom": 7.0}, {"order": "spins opposed in 1/6 of the Ti–Ti pairs at 4.49 Å, 1/3 at 5.55 Å and half at 6.41 Å (0.5 μB on Ti)", "energy_meV_per_magnetic_atom": 9.9}, {"order": "spins opposed in 2/3 of the Ti–Ti pairs at 4.49 Å, 1/3 at 5.55 Å and none at 6.41 Å (0.5 μB on Ti)", "energy_meV_per_magnetic_atom": 23}]}, "structure": {"cell": {"a": 18.944, "b": 4.522, "c": 7.876, "beta": 112.81}, "sites": [["Ti", "4i", 0.1007, 0, 0.7666], ["Ti", "4i", 0.389, 0, 0.7401], ["Pd", "4i", 0.0611, 0, 0.3807], ["Pd", "4i", 0.1831, 0, 0.1929], ["Pd", "4i", 0.3498, 0, 0.3731], ["Pd", "4i", 0.4599, 0, 0.1322], ["In", "2a", 0, 0, 0], ["In", "2d", 0, 0.5, 0.5], ["In", "4i", 0.2178, 0, 0.5721], ["In", "4i", 0.3003, 0, 0.9961]], "relaxed_in": "r²SCAN", "starting_structure": "a calculated one from the Alexandria database"}, "ground_state": {"method": "r²SCAN", "program": "dft", "energy_above_hull_meV_per_atom": 84}, "notes_on_the_results": {"notes": ["By their coarse meshes of k-points, the list's energies can be several meV off.", "The runs in the list of orders had another structure, spin state or filling of the orbitals than the ground state, so their energies don't measure the coupling of its spins.", "The crystal's relaxation began in space group P-3m1 with 9 atoms in the primitive cell, and didn't keep that symmetry.", "This is the lowest state found from ten collinear starts. The list's distances and energies, per magnetic atom, are from rougher runs with fewer k-points, on the structure to which parallel spins first relaxed. With the two compared states relaxed and with the full k-points, the best other state (spins opposed in all of the pairs at 4.49 Å, none at 5.55 Å and 2/3 at 6.41 Å) lies 4.7 meV per magnetic atom higher. The list leaves out further states. The atoms that count as magnetic here are half of the Ti.", "Parallel spins end 24 meV per magnetic atom lower from a later start than from their first one, which may come from another structure, other moments or another filling of the orbitals."]}}